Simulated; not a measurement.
{"formula": "C14H11ClN2O4S", "space_group": "P2_1", "property": "effective masses", "method": {"name": "r²SCAN+rVV10 without spin–orbit coupling or phonons, as the bare bands' conductivity masses, averaged over each edge's carriers at 300 K", "program": "The DFT code and BoltzTraP2 26.3.1"}, "notes": ["A carrier's mass is the harmonic mean over directions.", "The distance to the next band is the least at one k-point, among the states within 0.1 eV of the edge.", "Values are capped at 50 mₑ. A heavier mass is only rough, and the interpolation's noise can make it far too light.", "Coordinates of k are in the reciprocal axes of the conventional cell.", "The remaining notes are on the crystal's structure and ground state.", "In a crystal of molecules, the gap in r²SCAN+rVV10 was typically 35 to 45% narrower than by G₀W₀ in our tests."], "caution": "Some of these results are doubtful; see the notes after them.", "values": {"electron_mass_mₑ": 3.0, "electron_masses_by_direction_mₑ": {"along a": 1.8, "along b": 2.2, "normal to the ab plane": "over 50"}, "electron_density_of_states_mass_mₑ": 3.3, "effective_density_of_conduction_states_at_300_K_per_cm3": 1.5e+20, "conduction_bottom_at": "zone-boundary point k = (0.5, 0, −0.5)", "distance_to_the_next_conduction_band_eV": 0.2, "hole_mass_mₑ": 7.6, "hole_masses_by_direction_mₑ": {"at 3° from the normal to the ab plane": 5.2, "along b": 6.0, "at 3° from a": 31}, "hole_density_of_states_mass_mₑ": 7.5, "effective_density_of_valence_states_at_300_K_per_cm3": 5.1e+20, "valence_top_at": "near k = (0.32, 0, 0.01)", "distance_to_the_next_valence_band_eV": 0.0}, "structure": {"cell": {"a": 8.057, "b": 6.984, "c": 12.166, "beta": 103.46}, "sites": [["C", "2a", 0.0132, 0, 0.4714], ["C", "2a", 0.1142, 0.4663, 0.3522], ["C", "2a", 0.1233, 0.4988, 0.4659], ["C", "2a", 0.247, 0.578, 0.6582], ["C", "2a", 0.2644, 0.4825, 0.315], ["C", "2a", 0.2765, 0.5449, 0.5405], ["C", "2a", 0.2972, 0.269, 0.7718], ["C", "2a", 0.3567, 0.4447, 0.7435], ["C", "2a", 0.366, 0.8728, 0.1381], ["C", "2a", 0.4032, 0.1472, 0.8472], ["C", "2a", 0.4174, 0.5315, 0.3899], ["C", "2a", 0.426, 0.5621, 0.5042], ["C", "2a", 0.4288, 0.699, 0.1075], ["C", "2a", 0.4742, 0.996, 0.2112], ["H", "2a", -0.0057, 0.4286, 0.2948], ["H", "2a", -0.002, 0.5536, 0.6986], ["H", "2a", 0.0316, 0.825, 0.9234], ["H", "2a", 0.0548, 0.0691, 0.9267], ["H", "2a", 0.1664, 0.227, 0.7357], ["H", "2a", 0.2418, 0.8517, 0.6305], ["H", "2a", 0.2623, 0.4567, 0.227], ["H", "2a", 0.3565, 0.011, 0.8699], ["H", "2a", 0.426, 0.1321, 0.2327], ["H", "2a", 0.4531, 0.0978, 0.4391], ["H", "2a", 0.4676, 0.0449, 0.6409], ["O", "2a", 0.051, 0.7879, 0.1346], ["O", "2a", 0.1323, 0.1285, 0.1356], ["O", "2a", 0.1679, 0.9771, 0.5085], ["O", "2a", 0.2834, 0.7665, 0.6962], ["N", "2a", 0.0645, 0.5347, 0.6383], ["N", "2a", 0.1029, 0.9398, 0.9587], ["S", "2a", 0.1478, 0.9363, 0.0949], ["Cl", "2a", 0.3023, 0.5429, 0.0136]], "relaxed_in": "r²SCAN+rVV10", "starting_structure": "a measured one from the Crystallography Open Database"}, "ground_state": {"method": "r²SCAN+rVV10", "program": "dft", "energy_above_hull_meV_per_atom": 264, "magnetic_order": "none"}, "notes_on_the_results": {"notes": ["Electrons, whose edge lies at the zone-boundary point k = (0.5, 0, −0.5): 1.83 mₑ along a, 2.25 along b and 99 normal to the ab plane, with a harmonic mean of 3.00. Their density-of-states mass, with all bands and valleys, is 3.29 mₑ. At the edge's own wavevector, the next band lies 0.31 eV higher. Among the states within 0.1 eV of the edge, that vertical distance falls to about 0.20 eV."], "on_the_method": {"known_error": "We have no test on crystals of molecules or on bands as narrow as its holes', whose masses depend strongly on the functional, and whose real carriers often hop as small polarons."}}, "run_times": {"this_property": ["r²SCAN+rVV10 single point with band energies, 6 runs (66 atoms, 18 k-points): from 17 s (bands at 1 k-point) to 4.2 min (bands at 320 k-points) on 16 vCPUs (Intel Xeon), summing to 12 min.", "BoltzTraP2, band interpolation and Boltzmann transport (66 atoms, 9 bands, 196 irreducible k-points): 3 s on 4 vCPUs (AMD EPYC).", "Together these used 3.2 vCPU-hours."]}}